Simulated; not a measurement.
{"formula": "ZnGa2O4", "space_group": "Imma", "property": "point defect", "of": {"defect": "Mg on Ga's site", "site": ["Ga", "4a", 0, 0, 0]}, "method": {"name": "r²SCAN supercell at one k-point, searched from several starting structures in PBEsol, relaxed in VASP, given its energies by single points in our DFT code, corrected for its size, and set against HSE06's band edges", "program": "VASP 6.6.1 for the supercells' structures, with our DFT code for their energies, our DFT code for the band edges and the permittivity, and pydefect 0.10.1 for the correction", "known_error": "Twenty-four acceptors' levels were 0.26 eV from measured ones on average, and mostly too deep, and localised holes were up to 0.8 eV too deep; formation energies were 0.5 eV off for Schottky and Frenkel pairs, nearly all in halides, and a like calculation of neutral oxygen vacancies was 0.8 eV off. All those tests but the oxygen vacancies' had VASP's energies for the supercells, and not our DFT code's. The cells weren't relaxed again in our DFT code, which would usually change the energies only slightly."}, "notes": ["The remaining notes are on the crystal's structure and ground state.", "The gap of an oxide of Zn, Cd, In or tetravalent Sn in r²SCAN is often half the real one."], "caution": "Some of these results are doubtful; see the notes after them.", "values": {"host_band_gap_eV": 3.36, "stable_charges": [0, -1], "further_charges_may_be_stable": true, "transition_levels": [{"charges": "0/-1", "above_valence_band_eV": 0.76, "below_conduction_band_eV": 2.61, "kind": "hole localised at the defect"}], "formation_energy_with_fermi_level_at_valence_band_top_eV": {"0": 1.78, "-1": 2.54}, "formation_energy_with_fermi_level_in_mid_gap_eV": 0.85, "growth_for_these_energies": {"favours_the_defect": "most", "chemical_potentials_from_elements_at_0_K_eV": {"Mg": -5.21, "Ga": -3.57}, "in_equilibrium_with": ["O₂ gas at 1000 K and 1 bar", "solid Ga₂O₃ from the Materials Project", "solid MgGa₂O₄ from OQMD"]}, "unpaired_electrons": {"0": 1, "-1": 0}}, "structure": {"cell": {"a": 5.811, "b": 5.934, "c": 8.328}, "sites": [["Zn", "4c", 0.25, 0.25, 0.25], ["Ga", "4a", 0, 0, 0], ["Ga", "4e", 0, 0.25, 0.6347], ["O", "8h", 0, 0.005, 0.2354], ["O", "8i", 0.2352, 0.25, 0.9979]], "relaxed_in": "r²SCAN", "starting_structure": "a guess, made by putting other elements into another crystal's structure, and relaxing or resizing it with learned potentials"}, "ground_state": {"method": "r²SCAN", "program": "our DFT code", "energy_above_hull_meV_per_atom": 57, "magnetic_order": "none"}, "notes_on_the_results": {"notes": ["Charges from +1 to −1 were calculated, in a supercell of 84 atoms whose images lie 10.2 Å apart. There, at one mean-value k-point, away from Γ, VASP relaxed ten defect structures with PBEsol, and then, with r²SCAN, the best at each charge that the defect held. A relaxation stops, often at its first step in the second functional, once it is predicted to gain under 4 meV more in the first or 8 meV in the second, and that gain is counted. One that runs out of steps may have up to 50 meV left. The size correction (after Kumagai and Oba) uses a static permittivity of 10.8 to 11.9 by axis. Of two sites it is on the one that is lowest at a charge of −1, by 0.14 eV in PBEsol. Its other charges were started only there, and on another site its levels may differ.", "Aligned by the mean electrostatic potential, HSE06's valence-band top lies 0.99 eV below r²SCAN's, and its conduction-band bottom 0.32 eV above r²SCAN's, whose gap is 2.06 eV with the supercell's settings. Unless it is said below, a deep level stays put while those edges move, so its depth changes by that edge's shift.", "The formation energies and levels are from single points in our DFT code with r²SCAN, at the same k-point, on the structures that VASP relaxed: the perfect cell's and the defect's at charges of +1, 0 and −1, and also as the trapped hole distorts it. The elements' energies are our DFT code's too, as the chemical potentials are. The structures, the spins, the orbitals that decide which states count and the relaxation that follows a capture are VASP's. So are r²SCAN's own gap and band edges above, and the energy by which the perfect crystal traps a carrier, which therefore compares only roughly with the energies here.", "At the level (0/−1) the hole is localised on and around one Zn (one with 6 O neighbours). Its energy is taken from the orbital that it empties, in the distorted cell with that orbital filled, since r²SCAN would spread it out, and moves with the valence-band top from r²SCAN to HSE06. In our tests holes that spread this far over their neighbours came out 0.2 to 0.3 eV too deep in a cell of the usual size. It isn't known whether the defect can turn positive, since no starting structure put a second hole into the first one's distortion.", "At a charge of −1, it has 6 O at 2.02 to 2.07 Å, where Ga had 6 O at 1.96 to 2.02 Å. At a charge of 0 the defect has the localised hole. 29% of its orbital is on one Zn, with 51% in all on four O nearby. The Zn's 6 bonds to O, of 2.03 to 2.12 Å, shorten by between 0.00 and 0.09 Å.", "These energies put the crystal 3 meV per atom above its competing phases of other formulas, which is within the functional's error, so it is taken as level with them, which narrows the chemical potentials' range or fixes them.", "The following capture's numbers are only for information, and aren't settled, since the carrier is loosely trapped, and in GaN such a one's emission came out 0.8 eV too low. At a charge of 0 the defect can capture an electron from the conduction-band bottom, which frees 2.61 eV. The atoms then move, by 1.1 amu^½ Å in mass-weighted distance, and give 0.62 eV to phonons, so the emission peaks at 1.99 eV. Of that relaxation, 0.29 eV is the correction for the cell's size, mostly for the ions' polarisation beyond it. The motion and its forces are only those within the cell. By the forces that set off that motion, the phonons' mean energy is 70 meV, and so the Huang–Rhys factor is 8.8. That makes the band 0.49 eV wide at half its height in the cold, and 0.53 eV at 300 K. The two states' parabolas cross 1.6 eV up, which is the classical barrier to capture without light. Any error in HSE06's gap passes into these energies.", "By this method a hole also traps itself in the perfect crystal, by 0.33 eV, so no more than the rest of its depth binds it to the defect.", "O₂ is taken as no richer than at 1000 K and 1 bar, and all else is at 0 K. With the Fermi level less than 0.83 eV below the conduction-band bottom its energy is below zero, so it would form until it had pushed the Fermi level back.", "Only the nearest neighbours are listed, so longer bonds may be left out. HSE06 often makes so wide a gap too narrow, by a few tenths of an eV or, in the widest, by over 2 eV, so levels may lie further from one edge or both than is given, and one just inside the true gap may be missed. The edges' error also passes into the formation energies of charged states, and of those with a shallow or localised carrier.", "The remaining notes are on the crystal's structure and ground state.", "The crystal lies 57 meV per atom above another structure of this formula, one from the Materials Project in space group Fd-3m."]}, "run_times": {"this_property": ["Our DFT code, r²SCAN single point (14 atoms, 4×4×4 k-mesh): 8 s on 4 vCPUs (AMD EPYC).", "Our DFT code, HSE06 single point (14 atoms, 4×4×4 k-mesh): 16 s on 16 vCPUs (AMD EPYC).", "Our DFT code, r²SCAN single point with band energies (14 atoms, 5×5×5 k-mesh, bands at 4 k-points): 12 s on 4 vCPUs (AMD EPYC).", "Our DFT code, r²SCAN DFPT Γ-point phonons, permittivity and Born charges with their ground state (14 atoms, 5×5×5 k-mesh, further k-points of its own for the field's response): 43 s on 16 vCPUs (AMD EPYC).", "pydefect, finite-size charge corrections, 16 runs: 2 to 4 s each on 4 vCPUs, summing to 39 s.", "Our DFT code, r²SCAN single point, 5 runs (84 atoms, 1 k-point): from 15 s to 55 s (spin-polarised) on 4 vCPUs (Intel Xeon), summing to 2.6 min.", "Our DFT code, r²SCAN single point with band energies (14 atoms, 5×5×5 k-mesh, bands at 16 k-points): 15 s on 4 vCPUs (Intel Xeon).", "Its runs, timed or not, include those on the perfect crystal, and any on an element, but not those behind its hull of competing phases."]}}